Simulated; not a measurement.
{"formula": "BiPtTeO6", "space_group": "P-31c", "property": "plasma frequency and Fermi velocity", "method": {"name": "r²SCAN", "program": "The DFT code and BoltzTraP2 26.3.1", "known_error": "In our tests on 28 metals, its plasma frequencies missed the measured ones by 13% in the median and were mostly too high, most of all in the magnets Fe and FeSn, at 1.7 and 2.6 times the measured."}, "notes": ["BoltzTraP2 interpolated the bands from 715 irreducible k-points. The sums over the Fermi surface are at 300 K, without spin–orbit coupling. The plasma frequency is Drude's, unscreened. All electrons are taken to have one mean free path λ, which isn't calculated. Correlations that make electrons heavier are left out."], "structure": {"cell": {"a": 5.342, "c": 10.027}, "sites": [["Bi", "2b", 0, 0, 0], ["Pt", "2c", "1/3", "2/3", 0.25], ["Te", "2d", "2/3", "1/3", 0.25], ["O", "12i", -0.0051, 0.359, 0.1414]], "relaxed_in": "r²SCAN", "starting_structure": "a calculated one from the Alexandria database"}, "values": {"plasma_frequency_eV": 2.29, "rms_fermi_velocity_1e5_m_per_s": 3.82, "resistivity_times_mean_free_path_1e-16_ohm_m2": 36.2, "lowest_plasma_frequency_eV": 2.26, "highest_plasma_frequency_eV": 2.36, "resistivity_times_mean_free_path_along_best_axis_1e-16_ohm_m2": 34.2, "resistivity_times_mean_free_path_along_worst_axis_1e-16_ohm_m2": 37.3}, "ground_state": {"method": "r²SCAN", "program": "dft", "energy_above_hull_meV_per_atom": 106, "magnetic_order": "none"}, "notes_on_the_results": {"notes": ["The plasma frequency is 2.26 eV in the ab plane and 2.36 along c, with a root mean square of 2.29. On their own k-mesh, these sums have 0.19 states per eV and atom at the Fermi level.", "The resistivity times λ is 37.3 × 10⁻¹⁶ Ω m² in the ab plane and 34.2 along c, with a harmonic mean of 36.2.", "The remaining notes are on the crystal's structure and ground state.", "Spin–orbit coupling takes the ground state's density of states at the Fermi level from 0.20 to 0.28 per eV per atom."]}, "run_times": {"this_property": ["r²SCAN single point with band energies, 7 runs (18 atoms, 256 k-points): from 9 s (bands at 50 k-points) to 29 s (bands at 715 k-points) on 16 vCPUs (AMD EPYC), summing to 2.6 min.", "BoltzTraP2, band interpolation and Boltzmann transport, 4 runs (18 atoms, 4 bands): from 2 s (50 irreducible k-points) to 5 s (715 irreducible k-points) on 4 vCPUs (AMD EPYC), summing to 14 s.", "Together these used 43 vCPU-minutes."]}}